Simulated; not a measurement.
{"formula": "SrAgScF6", "space_group": "P-31c", "property": "electric field gradients and quadrupole couplings", "method": {"name": "r²SCAN", "program": "dft", "known_error": "In our tests on 74 crystals, 83 quadrupole couplings of various elements lay typically 10% from the measured ones, and within 25% four times in five, though small ones can be far off."}, "notes": ["The gradients are for atoms at rest. Vzz is the tensor's principal value of largest size. A coupling is the size of eQVzz/h, for the isotope's tabulated quadrupole moment Q (Stone, IAEA, INDC(NDS)-0833, 2021).", "The remaining notes are on the crystal's structure and ground state.", "r²SCAN puts Cu's and Ag's filled d levels too high, so such a compound's gap is typically 1 to 2 eV too narrow, and can close."], "values": {"sites": {"Ag": {"Vzz_1e21_V_per_m2": 3.61, "asymmetry": 0.0}, "Sr": {"Vzz_1e21_V_per_m2": 1.44, "asymmetry": 0.0, "isotope": "87Sr", "quadrupole_coupling_size_MHz": 10.6, "highest_NQR_line_MHz": 1.77}, "Sc": {"Vzz_1e21_V_per_m2": 0.29, "asymmetry": 0.0, "Vzz_axis": "along c", "isotope": "45Sc", "quadrupole_coupling_size_MHz": 1.52, "highest_NQR_line_MHz": 0.325}, "F": {"Vzz_1e21_V_per_m2": -3.39, "asymmetry": 0.15}}}, "structure": {"cell": {"a": 5.817, "c": 10.055}, "sites": [["Ag", "2c", "1/3", "2/3", 0.25], ["Sr", "2b", 0, 0, 0], ["Sc", "2d", "2/3", "1/3", 0.25], ["F", "12i", 0.0562, 0.3716, 0.6358]], "relaxed_in": "r²SCAN", "starting_structure": "a calculated one from the Alexandria database"}, "ground_state": {"method": "r²SCAN", "program": "dft", "energy_above_hull_meV_per_atom": 60, "magnetic_order": "none"}, "run_times": {"this_property": ["r²SCAN single point with electric field gradients (18 atoms, 196 k-points): 18 s on 4 vCPUs (AMD EPYC)."]}}